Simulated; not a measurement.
{"formula": "LaCuGe3", "space_group": "P2/m", "property": "orbital make-up of the electronic states", "method": {"name": "r²SCAN, with Löwdin's projections of the states", "program": "our DFT code", "known_error": "In our tests on 61 crystals, our DFT code and VASP agreed within 0.05 eV on a centre and 1 point on a share nine times in ten, but another choice of orbitals often changes a share by 10 to 60% of itself, and typically moves a centre by 0.1 eV, or by 0.3 for an early metal's d and 0.7 for a metal's p."}, "notes": ["Our DFT code projects the states on free atoms' orbitals, made orthogonal by Löwdin's method, and our own script averages over energy, so counts and shares are approximate.", "A shell's centre is the mean energy of the middle 80% of its filled states, over all its element's atoms, and its marks are the means around their 10% and 90% points. Its count includes its share of the bonds, so a formally empty shell has one too.", "Energies are from the Fermi level, and states are counted down to −12 eV, or −17 for La 5d, Ge 4s and Ge 4p. A shell may have gaps between its marks, so its centre is a mean and needn't be a level. Weight in a distant band can pull a mark far out, and the centre too.", "Densities of states are of both spins, and are converged to about 5%, except beside narrow peaks and in dips. Those at the Fermi level are averaged over about 0.1 eV, so beside a steep edge they take in its tail.", "The rest of the states lies in shells that aren't named, such as most elements' outer s, or in no orbital, as between the atoms. Most metals' empty p shells aren't projected on, so their neighbours' counts and shares take in part of that weight.", "The d shell of La is wide enough to take in part of the neighbours' states, so its weight in the filled states and at the Fermi level can be too high.", "The f shell of La is empty in the free atom, so its count is mixed in from other states, and its weight in the filled states and at the Fermi level depends much on the projection."], "structure": {"cell": {"a": 4.306, "b": 4.286, "c": 11.119, "beta": 100.92}, "sites": [["La", "2m", 0.1628, 0, 0.3344], ["Cu", "2n", 0.3501, 0.5, 0.7821], ["Ge", "2m", 0.4896, 0, 0.1099], ["Ge", "2n", 0.0865, 0.5, 0.1113], ["Ge", "2n", 0.2818, 0.5, 0.5617]], "relaxed_in": "r²SCAN", "starting_structure": "a calculated one from the Alexandria database"}, "values": {"filled_shells": {"La 5d": {"electrons_per_atom": 2.3, "centre_eV": -2.84, "lower_mark_eV": -8.6, "upper_mark_eV": -0.6}, "La 4f": {"electrons_per_atom": 0.2, "centre_eV": -1.86, "lower_mark_eV": -5.7, "upper_mark_eV": -0.2}, "Cu 3d": {"electrons_per_atom": 9.7, "centre_eV": -3.87, "lower_mark_eV": -4.6, "upper_mark_eV": -2.7}, "Ge 4s": {"electrons_per_atom": 1.4, "centre_eV": -8.85, "lower_mark_eV": -11.3, "upper_mark_eV": -4.0}, "Ge 4p": {"electrons_per_atom": 2.8, "centre_eV": -3.33, "lower_mark_eV": -7.8, "upper_mark_eV": -1.1}}, "states_at_the_fermi_level_per_eV_per_atom": 0.22, "mean_states_per_eV_per_atom_in_ranges_from_the_fermi_level": {"−1.5 to 0 eV": 0.34, "−0.3 to 0 eV": 0.24, "0 to 0.3 eV": 0.21, "0 to 1.5 eV": 0.42}, "shares_at_the_fermi_level_percent": {"Ge 4p": 45, "La 5d": 25, "Ge 4s": 11, "La 4f": 7, "Cu 3d": 6, "the rest": 5}, "states_at_the_fermi_level_per_eV_per_atom_of_its_element": {"La 5d": 0.28, "La 4f": 0.079, "Cu 3d": 0.064, "Ge 4s": 0.04, "Ge 4p": 0.16}}, "ground_state": {"method": "r²SCAN", "program": "our DFT code", "energy_above_hull_meV_per_atom": 47, "magnetic_order": "none"}, "notes_on_the_results": {"notes": ["Within 1.5 eV of the Fermi level the density of states, per eV and atom and averaged over about 0.1 eV, is highest (0.74) at +1.40 eV. Within 1.5 eV of the Fermi level it is lowest (0.19) at +0.10 eV."]}, "run_times": {"this_property": ["Our DFT code, r²SCAN single point with density of states (10 atoms, 288 k-points, 1,440-point k-mesh for the density of states): 41 s on 16 vCPUs (AMD EPYC)."]}}